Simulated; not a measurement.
{"formula": "V4O3F9", "space_group": "P1", "property": "refractive index and optical absorption", "method": {"name": "r²SCAN+U by independent particles, moved to HSE06's gap, without excitons, local fields, phonons or spin–orbit coupling", "program": "dft", "known_error": "We have no test on magnets, and in our tests on 54 other crystals with direct gaps over 1.2 eV, it missed the refractive index measured below the gap by 3% on average."}, "notes": ["HSE06 can hold up moments and open a false gap in a compound that is really a metal, as many with one d electron or a mixed valence are.", "The onsets share the error of HSE06's gap. In our tests on seven magnetic oxides of Ti or V, HSE06's gap was 0.9 to 2.2 eV wider than the measured one.", "Coordinates of k are in the reciprocal axes of the conventional cell.", "The remaining notes are on the crystal's structure and ground state.", "In our tests on five chlorides and bromides, the gap in r²SCAN with a U was up to 1.5 eV too narrow. We have tested no fluoride, whose gap may be several eV too narrow.", "r²SCAN+U can choose the wrong magnetic order, or give one to a crystal that really has none."], "caution": "Some of these results are doubtful; see the notes after them.", "structure": {"cell": {"a": 5.109, "b": 5.293, "c": 17.14, "alpha": 82.79, "beta": 81.73, "gamma": 61.14}, "sites": [["V", "1a", 0, 0, 0], ["V", "1a", 0.0561, 0.1192, 0.6211], ["V", "1a", 0.2289, 0.2248, 0.2441], ["V", "1a", 0.3612, 0.4039, 0.8715], ["V", "1a", 0.4816, 0.4847, 0.4975], ["V", "1a", 0.5768, 0.65, 0.1233], ["V", "1a", 0.7119, 0.7606, 0.747], ["V", "1a", 0.8253, 0.8822, 0.3633], ["O", "1a", 0.3188, 0.9503, 0.1896], ["O", "1a", 0.3208, 0.8168, 0.039], ["O", "1a", 0.5285, 0.5905, 0.831], ["O", "1a", 0.6031, 0.0396, 0.2919], ["O", "1a", 0.7999, 0.3067, 0.5389], ["O", "1a", 0.8962, 0.9283, 0.6647], ["F", "1a", 0.0465, 0.7022, 0.9357], ["F", "1a", 0.0552, 0.0909, 0.3365], ["F", "1a", 0.0875, 0.7046, 0.4514], ["F", "1a", 0.0919, 0.5303, 0.7881], ["F", "1a", 0.1262, 0.1836, 0.9113], ["F", "1a", 0.1331, 0.5588, 0.3071], ["F", "1a", 0.2609, 0.359, 0.5789], ["F", "1a", 0.3388, 0.9892, 0.7033], ["F", "1a", 0.3529, 0.8356, 0.5517], ["F", "1a", 0.3721, 0.4277, 0.1612], ["F", "1a", 0.5526, 0.1695, 0.4369], ["F", "1a", 0.5837, 0.2229, 0.9616], ["F", "1a", 0.6256, 0.0591, 0.8146], ["F", "1a", 0.6377, 0.6434, 0.4062], ["F", "1a", 0.7975, 0.4556, 0.6831], ["F", "1a", 0.7922, 0.8583, 0.0852], ["F", "1a", 0.8308, 0.467, 0.2128], ["F", "1a", 0.8658, 0.337, 0.0606]], "relaxed_in": "r²SCAN+U (U = 1 eV on V)", "starting_structure": "a calculated one from the Materials Project"}, "values": {"refractive_index_at_long_wavelengths": 1.92, "electronic_permittivity": 3.69, "refractive_index_at_589_nm": 2.08, "refractive_index_at_589_nm_by_polarisation": {"at 53° from c": 1.95, "at 32° from a": 2.09, "at 37° from c": 2.18}, "birefringence_at_long_wavelengths": 0.199, "birefringence_at_589_nm": 0.228, "abbe_number": null, "onset_of_direct_absorption_at_1_per_μm_eV": 2.52, "onset_above_band_gap_eV": 0.22, "onset_of_direct_absorption_at_10_per_μm_eV": 2.86, "direct_absorption_at_589_nm_per_μm": 0, "efficiency_of_an_ideal_solar_cell_0.5_μm_thick_by_direct_absorption_percent": 9.8}, "ground_state": {"method": "r²SCAN+U", "program": "dft", "energy_above_hull_meV_per_atom": 3, "magnetic_order": "ferrimagnetic", "kind_of_order_is_decided_in_this_method": false}, "notes_on_the_results": {"notes": ["Every transition is moved up by 1.37 eV, which makes the least direct gap 2.35 eV, as in HSE06. The band gap in HSE06 is 2.30 eV, and without phonons nothing is absorbed between the two.", "The transition across r²SCAN+U's least direct gap, at the zone-boundary point k = (0.5, 0, 0.5), is forbidden or nearly so: its Kane energy 2|p|²/m is under 0.01 eV. No transition at that point up to 3.0 eV higher has a mean Kane energy of 1 eV.", "Some polarisation reaches 1 per μm at 2.49 eV, and at 2.87 eV all of them do, a spread of 0.38 eV. The first polarisation lies at 39° from c and the last at 51° from c, 78° apart. In between, the strongest absorption falls back to 1.6 per μm, at 2.64 eV.", "Up to 9 eV, the mean ε₂, smoothed by 0.1 eV, has peaks of 4.2 at 3.4 eV and 3.3 at 7.1 eV.", "The mean index rises by 0.2086 from 656 to 486 nm, for an Abbe number of 5.2, which doesn't count, since the crystal absorbs at or near those wavelengths.", "Sunlight (AM1.5G) offers 9.0 mA/cm² above the band gap of 2.30 eV, of which a film 500 nm thick on a mirror, with no reflection at its front, absorbs 5.4 by direct transitions. With only the radiative loss of a perfect absorber with that gap, a film's efficiency would be 9.8%. That is as uncertain as the absorption near the edge.", "The shift exceeds the gap that it corrects, so the strength of the absorption near the edge is uncertain. Where that absorption is strong, the index is uncertain too, even at long wavelengths. In a magnet one shift for all transitions is crude, and those within an ion's own shell, which colour many such crystals, are missing.", "The remaining notes are on the crystal's structure and ground state.", "The magnetic order is undecided, since the lowest states are too close to rank with confidence. Its opposed V moments are equal, as in an antiferromagnet, and it counts as ferrimagnetic only because no symmetry relates their sites."]}, "run_times": {"this_property": ["HSE06 single point with band energies (32 atoms, 16 k-points, bands at 4 k-points, spin-polarised): 3.0 min on 16 vCPUs (Intel Xeon).", "r²SCAN+U single point with independent-particle optics (32 atoms, 112 k-points, 262 bands, k·p interpolation between the k-points, spin-polarised): 8.9 min on 16 vCPUs (Intel Xeon).", "r²SCAN+U single point with independent-particle optics (32 atoms, 112 k-points, 1 k-point for the optics, 81 empty bands, spin-polarised): 9.6 min on 16 vCPUs (Intel Xeon).", "Together these used 5.7 vCPU-hours."]}}